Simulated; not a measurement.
{"formula": "SnGe4Se5", "space_group": "C2/m", "property": "Mössbauer parameters", "of": {"nucleus": "119Sn"}, "method": {"name": "r²SCAN", "program": "our DFT code", "known_error": "In our tests its isomer shifts missed 27 measured ones by 0.12 mm/s on average, and its splittings were typically a quarter off, and too large for tin(II)."}, "notes": ["The parameters are for atoms at rest. Velocities are for the γ ray of 23.87 keV. The splitting has the sign of eQVzz, for the excited level's tabulated quadrupole moment Q of −132 mb (Stone, IAEA, INDC(NDS)-0833, 2021).", "The isomer shift is against CaSnO₃ or SnO₂, from the density at the nucleus by a straight line that is fitted to the measured shifts of 27 sites. How well it ranks similar crystals hasn't been tested.", "Spin–orbit coupling is left out, which can move the gradients at and beside Sn. In our tests it moved some heavy elements' by next to nothing, and Bi's in Bi₂Se₃ by over half."], "caution": "The crystal's structure or ground state is in some doubt; see the notes after the results.", "structure": {"cell": {"a": 13.42, "b": 4.027, "c": 9.9, "beta": 119.53}, "sites": [["Sn", "2a", 0, 0, 0], ["Ge", "4i", 0.1963, 0, 0.7964], ["Ge", "4i", 0.3955, 0, 0.5913], ["Se", "2c", 0, 0, 0.5], ["Se", "4i", 0.2036, 0, 0.3107], ["Se", "4i", 0.3919, 0, 0.1032]], "relaxed_in": "r²SCAN", "starting_structure": "a calculated one from the Alexandria database"}, "values": {"sites": {"Sn": {"isomer_shift_mm_per_s": 3.64, "quadrupole_splitting_mm_per_s": 0.03, "Vzz_1e21_V_per_m2": -0.3, "asymmetry": 0.49, "Vzz_axis": "at 47° to its shortest bond (to Se)"}}}, "ground_state": {"method": "r²SCAN", "program": "our DFT code", "energy_above_hull_meV_per_atom": 99, "magnetic_order": "none"}, "repeats": [{"of": "a Mössbauer calculation", "report": ["Mössbauer parameters of ¹¹⁹Sn, by VASP in r²SCAN, for the crystal at rest and without moments. Every atom is held where it was in our DFT code's calculation of the quadrupole splitting.", "Sn: quadrupole splitting +0.02 mm/s, from Vzz = −0.21 at 43° to its shortest bond (to Se) and η = 0.28.", "Vzz is in 10²¹ V/m², and the splitting is for Q = −132 mb.", "Spin–orbit coupling is left out, which can move the gradients at and beside Sn.", "By ABINIT in r²SCAN, with every atom held where it was in our DFT code's calculation, the isomer shift of ¹¹⁹Sn is +3.65 mm/s at Sn. ABINIT freezes the core electrons, so it has a straight-line calibration of its own, which misses 27 measured sites by 0.12 mm/s on average.", "ABINIT's shift is for our DFT code's structure, and comes from a line of its own, fitted to nearly the same measured crystals. The number of sites follows from the structure, which the repeat holds, so it isn't checked."]}], "notes_on_the_results": {"notes": ["By Löwdin's projections, Sn's valence shell holds 1.85 s and 1.76 p electrons, of which the p orbital along the axis of Vzz holds 0.59 electrons, and the two across it 0.59 each on average. These counts move charge from anions to cations, so they compare only between sites with like neighbours, and to about 0.03 electron. In our tests an imbalance of under 0.2 electron followed the gradient poorly. In a few test crystals an s electron was worth about +3.6 mm/s of shift, and a p electron −0.4.", "The remaining notes are on the crystal's structure and ground state.", "The ground state's bands, in r²SCAN, touch or overlap only slightly, and that functional can close a real gap."]}, "run_times": {"this_property": ["Our DFT code, r²SCAN single point with electric field gradients (10 atoms, 189 k-points): 18 s on 4 vCPUs (AMD EPYC).", "Our DFT code, r²SCAN single point (10 atoms, 189 k-points): 25 s on 4 vCPUs (AMD EPYC).", "Together these used 2.9 vCPU-minutes."]}}